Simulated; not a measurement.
{"formula": "Ta6RhSn", "space_group": "Pm-3", "property": "orbital make-up of the electronic states", "method": {"name": "r²SCAN, with Löwdin's projections of the states", "program": "our DFT code", "known_error": "In our tests on 61 crystals, our DFT code and VASP agreed within 0.05 eV on a centre and 1 point on a share nine times in ten, but another choice of orbitals often changes a share by 10 to 60% of itself, and typically moves a centre by 0.1 eV, or by 0.3 for an early metal's d and 0.7 for a metal's p."}, "notes": ["Our DFT code projects the states on free atoms' orbitals, made orthogonal by Löwdin's method, and our own script averages over energy, so counts and shares are approximate.", "A shell's centre is the mean energy of the middle 80% of its filled states, over all its element's atoms, and its marks are the means around their 10% and 90% points. Its count includes its share of the bonds, so a formally empty shell has one too.", "Energies are from the Fermi level, and states are counted down to −12 eV, or −17 for Ta 5d, Sn 5s and Sn 5p. A shell may have gaps between its marks, so its centre is a mean and needn't be a level. Weight in a distant band can pull a mark far out, and the centre too.", "Densities of states are of both spins, and are converged to about 5%, except beside narrow peaks and in dips. Those at the Fermi level are averaged over about 0.1 eV, so beside a steep edge they take in its tail.", "The rest of the states lies in shells that aren't named, such as most elements' outer s, or in no orbital, as between the atoms. Most metals' empty p shells aren't projected on, so their neighbours' counts and shares take in part of that weight.", "These states are calculated without spin–orbit coupling, which would split Sn 5p and Ta 5d."], "structure": {"cell": {"a": 5.219}, "sites": [["Ta", "6f", 0.2456, 0, 0.5], ["Rh", "1a", 0, 0, 0], ["Sn", "1b", 0.5, 0.5, 0.5]], "relaxed_in": "r²SCAN", "starting_structure": "a calculated one from the Open Quantum Materials Database"}, "values": {"filled_shells": {"Ta 5d": {"electrons_per_atom": 4.0, "centre_eV": -2.34, "lower_mark_eV": -4.8, "upper_mark_eV": -0.6}, "Rh 4d": {"electrons_per_atom": 8.1, "centre_eV": -3.29, "lower_mark_eV": -4.5, "upper_mark_eV": -1.6}, "Sn 5s": {"electrons_per_atom": 1.2, "centre_eV": -9.11, "lower_mark_eV": -10.0, "upper_mark_eV": -4.4}, "Sn 5p": {"electrons_per_atom": 2.9, "centre_eV": -4.19, "lower_mark_eV": -6.3, "upper_mark_eV": -1.7}}, "states_at_the_fermi_level_per_eV_per_atom": 1.03, "mean_states_per_eV_per_atom_in_ranges_from_the_fermi_level": {"−1.5 to 0 eV": 0.81, "−0.3 to 0 eV": 0.79, "0 to 0.3 eV": 1.38, "0 to 1.5 eV": 0.67}, "shares_at_the_fermi_level_percent": {"Ta 5d": 77, "Rh 4d": 7, "Sn 5p": 3, "Sn 5s": 1, "the rest": 13}, "states_at_the_fermi_level_per_eV_per_atom_of_its_element": {"Ta 5d": 1.05, "Rh 4d": 0.59, "Sn 5s": 0.044, "Sn 5p": 0.22}}, "ground_state": {"method": "r²SCAN", "program": "our DFT code", "energy_above_hull_meV_per_atom": 77, "magnetic_order": "none"}, "notes_on_the_results": {"notes": ["Within 1.5 eV of the Fermi level the density of states, per eV and atom and averaged over about 0.1 eV, is highest (1.58) at +0.20 eV. It stays above half of that from −0.13 to +0.47 eV. Within 1.5 eV of the Fermi level it is lowest (0.29) at +1.40 eV."]}, "run_times": {"this_property": ["Our DFT code, r²SCAN single point with density of states (8 atoms, 7×7×7 k-mesh, 13×13×13 k-mesh for the density of states): 25 s on 4 vCPUs (AMD EPYC)."]}}